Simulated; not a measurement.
{"material": "amorphous Al₆₅Y₃₅ oxide", "family": "amorphous high-κ oxides", "design": {"base": "Al", "second": "Y", "second_percent": 35, "third": null, "third_percent": 0, "fourth": null, "fourth_percent": 0, "nitrogen": 0}, "nominal_atomic_percent": {"Al": 26.0, "O": 60.0, "Y": 14.0}, "method": "One cell of this glass, which learned potentials quenched from the melt and DFT then relaxed. One cell's values scatter about the glass's. Springs kept the hot anions from pairing. So fast a quench leaves more disorder than a real glass has, and the composition may really crystallise or unmix. VASP then calculated the cells in r²SCAN+rVV10 at one k-point, without spin. A cell counts as relaxed if no force is over 0.15 eV/Å. A learned potential proposes how the ions follow a strain or a field, and directions in which it slides are pinned. That can leave one cell's modulus a fifth too high. The moduli are Voigt's averages, an upper bound. Neighbours are counted within 1.32 times the cation's usual distance to its three nearest anions, and their means are over the cations. The mean bond length averages each kind of bond's median. The formation energy is from the elements' crystals and molecules, whose runs had their own cutoff and k-meshes, with no correction. The electrons' responses are plain r²SCAN's. The spectrum is of independent electrons on a finer mesh, with the empty bands raised by HSE06's shift. Tauc's line is fitted where α is 30,000 to 200,000 per cm, and no gap is given where it ends well below the cells' lowest transitions. The index is at 633 nm, from ε∞ in a finite field, with that spectrum's dispersion.", "check_against_measurements": {"summary": "Against measurements on dense films and bulk glasses of oxides and oxynitrides, this method's mean error, and its root-mean-square error in a change, were: density 1% low and 5% (45 cases); Young's modulus 18% low and 21% (29 cases); index 1% high and 3% (34 cases); dielectric constant κ 3% low and 37% (76 cases); Tauc gap 13% low and 23% (31 cases, and 1 with no value). Over amorphous materials of all sorts, they were 1% high and 2% for 50 bond lengths, and 1% high and 13% for 53 coordination numbers. No formation energy or thermal conductivity was compared.", "properties": {"density": {"bar": "met", "least_change_taken_as_resolved": "12%"}, "Young's modulus": {"bar": "missed, with an error in a change of 21% (23% among films), against a bar of 11% and 64% for predicting no change", "least_change_taken_as_resolved": "26%"}, "refractive index": {"bar": "missed, with an error in a change of 4.1% among films, against a bar of 3.5% and 19% for predicting no change", "least_change_taken_as_resolved": "7%"}, "dielectric constant κ": {"bar": "missed, with an error in a change of 37% (45% among films), against a bar of 15% and 90% for predicting no change", "least_change_taken_as_resolved": "57%"}, "Tauc gap": {"bar": "missed, with an error in a change of 23%, against a bar of 9% and 39% for predicting no change", "least_change_taken_as_resolved": "26%"}, "mean bond length": {"bar": "missed, with an error in a change of 2.7% among films, against a bar of 2% and 22% for predicting no change", "least_change_taken_as_resolved": "4%"}, "mean coordination number": {"bar": "missed, with an error in a change of 13% (15% among films), against a bar of 10% and 69% for predicting no change", "least_change_taken_as_resolved": "17%"}}}, "atoms_in_the_cell": {"Al": 26, "O": 60, "Y": 14}, "density_g_per_cm3": 3.925, "youngs_modulus_gpa": 122.794, "mean_coordination": 5.15, "mean_bond_length_angstrom": 2.029, "formation_energy_ev_per_atom": -3.442, "static_dielectric_constant": 13.119, "refractive_index": 1.786, "tauc_gap_ev": 5.614, "bulk_modulus_gpa": 99.578, "shear_modulus_gpa": 47.43, "electronic_dielectric_constant": 3.124, "hse06_gap_between_levels_at_gamma_ev": 4.809, "failures": [], "structure_from_the_learned_potential": {"cubic_cell_side_angstrom": 10.728, "positions_angstrom": {"Al": [[8.937, 1.337, 6.805], [4.984, 6.146, 7.039], [4.035, 4.237, 4.566], [3.075, 6.285, 9.941], [6.827, 4.952, 4.218], [8.851, 9.265, 8.612], [2.269, 5.567, 6.965], [4.386, 0.659, 9.051], [5.828, 1.624, 0.897], [9.715, 5.242, 1.434], [6.741, 9.796, 10.419], [3.475, 2.322, 7.02], [8.606, 1.755, 2.096], [10.319, 4.179, 6.91], [9.729, 4.142, 3.87], [0.395, 8.223, 6.933], [2.019, 9.512, 3.339], [0.471, 1.801, 2.137], [0.77, 2.021, 5.221], [6.683, 10.031, 3.333], [7.289, 4.261, 0.371], [3.012, 0.959, 0.894], [6.772, 6.983, 9.498], [2.525, 10.577, 6.446], [6.853, 2.083, 4.55], [4.433, 5.186, 1.879]], "O": [[9.88, 2.905, 2.597], [7.829, 0.955, 3.456], [7.759, 7.91, 8.332], [3.305, 10.602, 10.259], [10.041, 1.025, 5.478], [0.062, 3.696, 5.255], [9.921, 0.715, 1.553], [7.985, 6.36, 4.095], [5.637, 0.566, 4.387], [1.176, 4.329, 7.684], [6.154, 10.623, 1.162], [0.303, 9.366, 3.3], [10.41, 8.415, 8.644], [1.64, 9.412, 7.311], [7.879, 6.001, 10.432], [3.081, 2.218, 8.781], [5.56, 8.661, 2.901], [5.846, 10.246, 8.942], [1.368, 1.594, 3.616], [1.17, 6.774, 6.564], [9.714, 8.43, 5.987], [9.147, 5.45, 7.299], [4.083, 0.462, 7.187], [9.853, 7.017, 1.086], [3.286, 4.527, 3.013], [1.4, 8.808, 0.909], [5.318, 7.84, 6.417], [9.442, 2.8, 7.577], [1.775, 1.429, 6.547], [3.667, 5.611, 5.693], [2.868, 10.105, 4.812], [6.345, 5.434, 5.932], [3.23, 2.888, 5.325], [6.253, 8.103, 0.089], [5.004, 3.26, 7.294], [8.097, 3.661, 4.509], [3.604, 6.555, 1.076], [5.635, 3.412, 4.189], [10.361, 4.482, 10.704], [5.573, 4.583, 0.714], [10.683, 5.314, 2.909], [3.675, 7.96, 9.723], [7.144, 3.629, 9.458], [8.081, 4.873, 1.904], [8.487, 10.545, 7.516], [5.286, 1.799, 10.01], [2.985, 10.503, 2.219], [7.336, 2.479, 1.168], [2.945, 4.539, 10.428], [5.965, 5.833, 8.483], [2.7, 7.9, 3.197], [1.558, 1.919, 0.772], [3.511, 5.805, 8.176], [1.338, 6.666, 9.975], [8.195, 9.154, 2.587], [4.286, 1.907, 1.698], [5.557, 5.903, 3.18], [7.262, 1.708, 6.257], [8.498, 9.75, 10.257], [7.258, 9.314, 5.034]], "Y": [[4.455, 7.536, 4.4], [1.826, 8.894, 9.521], [9.97, 9.273, 1.252], [3.717, 1.366, 3.753], [7.365, 7.114, 2.091], [6.209, 10.305, 6.688], [4.172, 8.758, 1.052], [9.353, 9.918, 4.487], [7.832, 7.23, 6.077], [7.253, 3.861, 7.405], [1.371, 3.356, 9.75], [1.445, 6.719, 1.829], [4.793, 3.837, 9.405], [9.899, 6.262, 9.403]]}}, "structure_relaxed_by_dft": {"cubic_cell_side_angstrom": 10.713, "positions_angstrom": {"Al": [[8.905, 1.339, 6.784], [4.95, 6.19, 7.04], [3.988, 4.274, 4.56], [3.065, 6.269, 9.919], [6.789, 4.951, 4.207], [8.835, 9.263, 8.604], [2.255, 5.531, 6.948], [4.378, 0.666, 9.05], [5.831, 1.657, 0.938], [9.711, 5.236, 1.44], [6.746, 9.807, 10.445], [3.45, 2.309, 7.012], [8.61, 1.754, 2.079], [10.304, 4.182, 6.906], [9.695, 4.134, 3.877], [0.389, 8.181, 6.915], [2.039, 9.497, 3.332], [0.483, 1.794, 2.143], [0.767, 2.006, 5.228], [6.673, 10.044, 3.259], [7.285, 4.27, 0.355], [3.039, 0.976, 0.898], [6.75, 6.998, 9.476], [2.564, 10.511, 6.436], [6.828, 2.076, 4.533], [4.421, 5.176, 1.87]], "O": [[9.875, 2.895, 2.608], [7.829, 0.962, 3.439], [7.723, 7.931, 8.304], [3.303, 10.579, 10.257], [10.023, 1.013, 5.471], [0.045, 3.676, 5.255], [9.924, 0.712, 1.532], [7.969, 6.345, 4.08], [5.632, 0.572, 4.336], [1.189, 4.267, 7.671], [6.193, 10.644, 1.221], [0.322, 9.346, 3.297], [10.393, 8.42, 8.619], [1.696, 9.305, 7.263], [7.855, 6.01, 10.412], [3.07, 2.195, 8.772], [5.573, 8.646, 2.849], [5.852, 10.261, 8.971], [1.368, 1.573, 3.626], [1.07, 6.672, 6.582], [9.708, 8.417, 5.958], [9.126, 5.454, 7.291], [4.091, 0.446, 7.189], [9.868, 7.0, 1.073], [3.238, 4.576, 3.005], [1.457, 8.76, 0.91], [5.267, 7.896, 6.46], [9.409, 2.806, 7.556], [1.788, 1.367, 6.526], [3.642, 5.656, 5.681], [2.923, 10.059, 4.798], [6.298, 5.466, 5.912], [3.174, 2.936, 5.339], [6.248, 8.115, 0.093], [4.988, 3.238, 7.28], [8.053, 3.654, 4.506], [3.603, 6.538, 1.053], [5.588, 3.415, 4.196], [10.353, 4.474, 10.698], [5.564, 4.564, 0.716], [10.662, 5.307, 2.927], [3.687, 7.936, 9.69], [7.121, 3.626, 9.43], [8.076, 4.872, 1.893], [8.472, 10.531, 7.502], [5.238, 1.801, 10.055], [2.995, 10.504, 2.221], [7.35, 2.498, 1.153], [2.942, 4.528, 10.425], [5.943, 5.842, 8.468], [2.742, 7.89, 3.186], [1.57, 1.914, 0.779], [3.49, 5.785, 8.161], [1.332, 6.652, 9.918], [8.201, 9.139, 2.553], [4.292, 1.931, 1.742], [5.542, 5.891, 3.166], [7.235, 1.694, 6.234], [8.502, 9.731, 10.259], [7.225, 9.28, 4.997]], "Y": [[4.505, 7.595, 4.404], [1.84, 8.876, 9.494], [10.003, 9.245, 1.25], [3.707, 1.378, 3.775], [7.355, 7.108, 2.065], [6.2, 10.235, 6.705], [4.128, 8.729, 1.048], [9.326, 9.9, 4.461], [7.856, 7.209, 6.06], [7.219, 3.858, 7.37], [1.363, 3.341, 9.758], [1.476, 6.664, 1.874], [4.784, 3.832, 9.386], [9.898, 6.263, 9.403]]}}, "run_times": ["melt and quench on the learned potential PET-MAD-S 1.6 (with VASP's single points, to correct its pressure), 5 runs (100 atoms): 6,286 to 7,058 s each on 4 vCPUs (AMD EPYC).", "r²SCAN+rVV10 relaxation in VASP, 6 runs (100 atoms): 210 to 749 s each on 16 vCPUs (AMD EPYC, Intel Xeon).", "r²SCAN response to a field in VASP, 4 runs (100 atoms): 878 to 1,642 s each on 16 vCPUs (AMD EPYC, Intel Xeon).", "r²SCAN+rVV10 force constants in VASP, 4 runs (100 atoms): 420 to 761 s each on 16 vCPUs (AMD EPYC, Intel Xeon).", "r²SCAN+rVV10 elastic constants in VASP, 6 runs (100 atoms): 852 to 1,061 s each on 16 vCPUs (AMD EPYC).", "HSE06 levels in VASP, 4 runs (100 atoms): 126 to 232 s each on 16 vCPUs (AMD EPYC, Intel Xeon).", "r²SCAN optical spectrum in VASP, 4 runs (100 atoms): 682 to 845 s each on 16 vCPUs (AMD EPYC).", "melt and quench on the learned potential PET-MAD-S 1.6 (100 atoms): 8,279 s on 4 vCPUs (AMD EPYC)."]}